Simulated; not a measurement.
{"formula": "Na3Ba3AsP2", "space_group": "P-62m", "property": "relaxed structure and formation energy", "method": {"name": "r²SCAN+rVV10", "program": "dft"}, "notes": ["A learned potential took the relaxation's first steps, and DFT finished it. No distortion of lower symmetry was looked for, except any that an order of spins or orbitals brings, so the crystal may be unstable against one.", "The hull is built from a list of measured and predicted phases of these elements, in the same method. Most of those were relaxed by a learned potential and then loosely by DFT, which in a few left the potential's cell as it was.", "Our list of phases has no other structure of this formula, so none was compared.", "The gap in r²SCAN+rVV10 is typically 20 to 30% too narrow, by our tests."], "structure": {"cell": {"a": 7.949, "c": 4.699}, "sites": [["Na", "3f", 0.2443, 0, 0], ["Ba", "3g", 0.5809, 0, 0.5], ["As", "1b", 0, 0, 0.5], ["P", "2c", "1/3", "2/3", 0]], "relaxed_in": "r²SCAN+rVV10", "before_relaxation": {"source": "a calculated one from the Open Quantum Materials Database", "space_group": "P-62m", "cell": {"a": 8.02, "c": 4.713}, "sites": [["Na", "3f", 0.2442, 0, 0], ["Ba", "3g", 0.5818, 0, 0.5], ["As", "1b", 0, 0, 0.5], ["P", "2c", "1/3", "2/3", 0]]}}, "values": {"formation_energy_eV_per_atom": -1.023, "energy_above_hull_meV_per_atom": 0, "cohesive_energy_eV_per_atom": 3.27, "band_gap_eV": 1.21, "gap_is_direct": true, "least_direct_gap_eV": 1.21, "density_g_per_cm3": 3.99, "volume_Å3_per_atom": 28.57, "magnetic_order": "none", "dimensions_of_bonding": 3, "is_polar": false, "nearest_neighbours_Å": {"Na–As": 3.05, "Na–P": 3.07, "Ba–As": 3.33}, "neighbours": {"Na": "2 As at 3.05 Å and 2 P at 3.07 Å [NaAs₂P₂ tetrahedron, angles 97 to 115°]", "Ba": "1 As at 3.33 Å and 4 P at 3.35 Å [BaAsP₄ square pyramid]", "As": "6 Na at 3.05 Å and 3 Ba at 3.33 Å [AsNa₆Ba₃ tricapped trigonal prism]", "P": "3 Na at 3.07 Å and 6 Ba at 3.35 Å [PNa₃Ba₆ tricapped trigonal prism]"}, "shortest_distances_of_other_pairs_Å": {"Na–Na": 3.36, "Na–Ba": 3.56}, "lowest_mixture_of_other_formulas": [{"formula": "NaBaP", "space_group": "P-62m", "share_of_atoms": 0.667, "formation_energy_eV_per_atom": -0.991, "structure_is_from": "the Materials Project"}, {"formula": "NaBaAs", "space_group": "P-62m", "share_of_atoms": 0.333, "formation_energy_eV_per_atom": -1.082, "structure_is_by_analogy": true}], "energy_above_that_mixture_meV_per_atom": -2}, "notes_on_the_results": {"notes": ["Through its 2 As and 2 P, Na shares edges with 2 Na and 6 Ba, and corners with 10 Na (Na–As/P–Na 101 to 143°) and 6 Ba. Through its 1 As and 4 P, Ba shares edges with 6 Na and 6 Ba, and corners with 6 Na and 10 Ba (Ba–As/P–Ba 120 to 138°).", "The formation energy is relative to bcc Na, bcc Ba, grey As and black P (measured enthalpies usually start from red P or else from white P, which lies higher).", "The relaxed crystal is itself among the listed phases, one from OQMD.", "No moments survive from a start with parallel spins.", "The band gap is direct, at Γ."], "on_the_method": {"known_error": "On compounds with a large volume per atom in our tests, it missed measured formation enthalpies by 0.06 eV per atom and volumes by 1.7% on average. Its competing phases and elements may have used any of our builds. Put on one zero, their energies agreed within 0.13 meV per atom in nine of ten, but about one magnetic run in fifty ended in another state."}}, "run_times": {"relaxation_and_ground_state": ["The learned potential PET-MAD, first guess at the structure, which DFT may not use (9 atoms): 14 s on 4 vCPUs (AMD EPYC).", "r²SCAN+rVV10 single point, 2 runs (9 atoms): 8 s (200 k-points) and 24 s (45 k-points, spin-polarised) on 4 vCPUs (Intel Xeon).", "r²SCAN+rVV10 relaxation (9 atoms, 45 k-points, 5 steps): 9 s on 4 vCPUs (Intel Xeon).", "r²SCAN+rVV10 single point with band energies, 2 runs (9 atoms, 45 k-points): 13 s (bands at 3 k-points) and 22 s (bands at 52 k-points) on 4 vCPUs (Intel Xeon).", "Together these used 6.0 vCPU-minutes."]}}